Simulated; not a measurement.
{"formula": "SrCu2In", "space_group": "R-3m", "property": "relaxed structure and formation energy", "method": {"name": "r²SCAN", "program": "dft", "known_error": "On alloys and other crystals with few anions or none in our tests, it missed measured formation enthalpies by 0.05 eV per atom and volumes by 1.5% on average. Its competing phases and elements may have used any of our builds. Put on one zero, their energies agreed within 0.13 meV per atom in nine of ten, but about one magnetic run in fifty ended in another state."}, "notes": ["A learned potential took the relaxation's first steps, and DFT finished it. No distortion of lower symmetry was looked for, except any that an order of spins or orbitals brings, so the crystal may be unstable against one.", "The hull is built from a list of measured and predicted phases of these elements, in the same method. Most of those were relaxed by a learned potential and then loosely by DFT, which in a few left the potential's cell as it was.", "In our tests the cohesive energies of 22 transition metals missed by 0.4 eV per atom on average, and a compound carries its elements' errors in proportion.", "The states at the Fermi level are averaged over about 0.1 eV.", "The formation energy is relative to fcc Sr (ferromagnetic in r²SCAN, unlike the real metal; the moments lower that metal by about 8 meV per Sr atom), fcc Cu and tetragonal In.", "Our list of phases has no other structure of this formula, so none was compared."], "structure": {"cell": {"a": 4.479, "c": 15.998}, "sites": [["Sr", "3a", 0, 0, 0], ["Cu", "6c", 0, 0, 0.1894], ["In", "3b", 0, 0, 0.5]], "relaxed_in": "r²SCAN", "before_relaxation": {"source": "a calculated one from the Alexandria database", "space_group": "R-3m", "cell": {"a": 4.525, "c": 16.04}, "sites": [["Sr", "3a", 0, 0, 0], ["Cu", "6c", 0, 0, 0.1918], ["In", "3b", 0, 0, 0.5]]}}, "values": {"formation_energy_eV_per_atom": -0.212, "energy_above_hull_meV_per_atom": 72, "cohesive_energy_eV_per_atom": 3.21, "band_gap_eV": 0.0, "states_at_fermi_level_per_eV_per_atom": 0.49, "unenhanced_sommerfeld_coefficient_mJ_per_K2_per_mol_of_atoms": 1.16, "density_g_per_cm3": 5.91, "volume_Å3_per_atom": 23.16, "magnetic_order": "none", "dimensions_of_bonding": 3, "is_polar": false, "nearest_neighbours_Å": {"Cu–In": 2.61, "Sr–Cu": 3.03}, "neighbours": {"Sr": "8 Cu (2 at 3.03 and 6 at 3.46 Å, the nearest two 180° apart) and 6 In at 3.71 Å", "Cu": "3 In at 2.61 Å, 3 Cu at 2.69 Å and 4 Sr (1 at 3.03 and 3 at 3.46 Å)", "In": "6 Cu at 2.61 Å and 6 Sr at 3.71 Å [distorted icosahedron]"}, "lowest_mixture_of_other_formulas": [{"formula": "SrCu13", "space_group": "Fm-3c", "share_of_atoms": 0.538, "formation_energy_eV_per_atom": -0.031, "structure_is_by_analogy": true}, {"formula": "SrIn", "space_group": "Fdd2", "share_of_atoms": 0.346, "formation_energy_eV_per_atom": -0.564, "structure_is_from": "the Materials Project"}, {"formula": "SrIn2", "space_group": "P6_3/mmc", "share_of_atoms": 0.115, "formation_energy_eV_per_atom": -0.621, "structure_is_from": "the Materials Project"}], "energy_above_that_mixture_meV_per_atom": 72}, "notes_on_the_results": {"notes": ["The relaxed crystal is itself among the listed phases, one built by analogy with a form of SrCu₂Ga.", "No lower state came from starting with parallel spins."]}, "run_times": {"relaxation_and_ground_state": ["The learned potential PET-MAD, first guess at the structure, which DFT may not use (4 atoms): 11 s on 4 vCPUs (AMD EPYC).", "r²SCAN single point, 4 runs (4 atoms): from 5 s (432 k-points, light settings) to 10 s (432 k-points, spin-polarised, light settings) on 4 vCPUs (AMD EPYC), summing to 29 s.", "r²SCAN relaxation (4 atoms, 500 k-points, 5 steps): 11 s on 4 vCPUs (AMD EPYC).", "r²SCAN relaxation (4 atoms, 2,560 k-points, 5 steps): 15 s on 16 vCPUs (AMD EPYC).", "r²SCAN single point with band energies (4 atoms, 675 k-points, bands at 264 k-points): 18 s on 4 vCPUs (AMD EPYC).", "Together these used 8.6 vCPU-minutes."]}}